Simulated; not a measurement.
{"formula": "C14H12ClNO2S", "space_group": "P-1", "property": "relaxed structure and formation energy", "method": {"name": "r²SCAN+rVV10", "program": "dft", "known_error": "On molecular and organic crystals with hydrogen in our tests, none with a Hubbard U, it put 14 formation energies 0.1 eV per atom below their measured enthalpies, and made volumes 5% too small, on average. Its competing phases and elements may have used any of our builds. Put on one zero, their energies agreed within 0.13 meV per atom in nine of ten, but about one magnetic run in fifty ended in another state."}, "notes": ["The hull is built from a list of measured and predicted phases of these elements, in the same method. Most of those were relaxed by a learned potential and then loosely by DFT, which in a few left the potential's cell as it was.", "The formation energy leaves out zero-point energy, which matters with so much hydrogen, and in our tests those of compounds rich in N–H bonds lay 0.06 to 0.19 eV per atom below their measured enthalpies.", "The cohesive energy is relative to free atoms, and not to free molecules.", "An organic compound can lie far above the hull and still keep, since its bonds change only over high barriers.", "The groups are judged by their atoms' distances, and leave out bonds to metals.", "A label such as C1 counts that element's sites, in the structure's order.", "The formation energy is relative to graphite, H₂ molecules, O₂ molecules, N₂ molecules, orthorhombic S₈ and Cl₂ molecules.", "Our list of phases has no other structure of this formula, so none was compared.", "In a crystal of molecules, the gap in r²SCAN+rVV10 was typically 35 to 45% narrower than by G₀W₀ in our tests."], "values": {"formation_energy_eV_per_atom": -0.162, "energy_above_hull_meV_per_atom": 222, "cohesive_energy_eV_per_atom": 5.03, "band_gap_eV": 3.17, "gap_is_direct": false, "least_direct_gap_eV": 3.29, "density_g_per_cm3": 1.54, "volume_Å3_per_atom": 10.22, "magnetic_order": "none", "covalent_groups_of_non_metals_per_formula_unit": {"C14H12ClNO2S": 1}, "dimensions_of_bonding": 0, "is_polar": false, "nearest_neighbours_Å": {"H–O": 1.0, "H–N": 1.02, "C–H": 1.08, "C–O": 1.24, "C–C": 1.38, "C–Cl": 1.75, "C–S": 1.77}, "neighbours": {"C1, C4, C5, C8, C9, C10, C13 and C14": "1 H at 1.08 Å and 2 C at 1.38 to 1.40 Å (C–C–C 119 to 121°)", "C2": "2 C at 1.39 and 1.41 Å and 1 N at 1.40 Å", "C3": "2 C at 1.38 and 1.39 Å (122° apart) and 1 Cl at 1.75 Å", "C6": "1 O at 1.24 Å, 1 N at 1.34 Å (O–C–N 124°) and 1 C at 1.52 Å", "C7": "2 C at 1.39 and 1.40 Å (120° apart) and 1 S at 1.77 Å", "C11": "1 O at 1.35 Å and 2 C at 1.39 and 1.41 Å", "C12": "2 H at 1.09 Å (107° apart), 1 C at 1.52 Å and 1 S at 1.80 Å (C–C–S 118°)", "H1": "1 N at 1.02 Å, facing 1 S at 2.51 Å (N–H···S 113°), with 1 O to the side at 2.18 Å (N–H···O 105°)", "H2, H3, H4, H5, H6, H7, H8, H9, H11 and H12": "1 C at 1.08 to 1.09 Å", "H10": "1 O at 1.00 Å, facing 1 O at 1.64 Å (O–H···O 174°)", "O1": "1 H at 1.00 Å and 1 C at 1.35 Å", "O2": "1 C at 1.24 Å", "N": "1 H at 1.02 Å and 2 C at 1.34 and 1.40 Å (C–N–C 129°)", "S": "2 C at 1.77 and 1.80 Å (102° apart)", "Cl": "1 C at 1.75 Å"}, "lowest_mixture_of_other_formulas": [{"formula": "C", "share_of_atoms": 0.419}, {"formula": "H2O", "space_group": "R-3", "share_of_atoms": 0.194, "formation_energy_eV_per_atom": -1.067, "structure_is_from": "the Materials Project"}, {"formula": "NH4Cl", "space_group": "P-43m", "share_of_atoms": 0.194, "formation_energy_eV_per_atom": -0.706, "structure_is_from": "the Materials Project"}, {"formula": "CH4", "space_group": "I-43m", "share_of_atoms": 0.161, "formation_energy_eV_per_atom": -0.258, "structure_is_from": "the Materials Project"}, {"formula": "S", "share_of_atoms": 0.032}], "energy_above_that_mixture_meV_per_atom": 222}, "structure": {"cell": {"a": 7.429, "b": 7.748, "c": 11.684, "alpha": 82.71, "beta": 74.93, "gamma": 78.23}, "sites": [["C", "2i", 0.0714, 0.2535, 0.0156], ["C", "2i", 0.1122, 0.3334, 0.1038], ["C", "2i", 0.2202, 0.1807, 0.9263], ["C", "2i", 0.191, 0.769, 0.3757], ["C", "2i", 0.1945, 0.9411, 0.326], ["C", "2i", 0.2146, 0.5681, 0.779], ["C", "2i", 0.2305, 0.7199, 0.4873], ["C", "2i", 0.2387, 0.0653, 0.3856], ["C", "2i", 0.276, 0.8436, 0.5469], ["C", "2i", 0.2791, 0.0153, 0.4957], ["C", "2i", 0.3015, 0.3415, 0.1003], ["C", "2i", 0.3275, 0.4788, 0.6676], ["C", "2i", 0.4072, 0.184, 0.9226], ["C", "2i", 0.4471, 0.2651, 0.0102], ["H", "2i", 0.0268, 0.4489, 0.2621], ["H", "2i", 0.0732, 0.7513, 0.9826], ["H", "2i", 0.159, 0.6725, 0.3279], ["H", "2i", 0.162, 0.9785, 0.2399], ["H", "2i", 0.2426, 0.1996, 0.3467], ["H", "2i", 0.3091, 0.8101, 0.6328], ["H", "2i", 0.3144, 0.1103, 0.5431], ["H", "2i", 0.3597, 0.3367, 0.6915], ["H", "2i", 0.4621, 0.5261, 0.6378], ["H", "2i", 0.469, 0.4178, 0.1773], ["H", "2i", 0.4078, 0.7292, 0.9914], ["H", "2i", 0.5202, 0.1245, 0.8524], ["O", "2i", 0.3304, 0.4254, 0.1866], ["O", "2i", 0.2998, 0.6121, 0.8454], ["N", "2i", 0.0249, 0.592, 0.8001], ["S", "2i", 0.2169, 0.4993, 0.5453], ["Cl", "2i", 0.168, 0.085, 0.814]], "relaxed_in": "r²SCAN+rVV10", "before_relaxation": {"source": "a measured one from the Crystallography Open Database", "space_group": "P-1", "cell": {"a": 7.471, "b": 7.735, "c": 12.33, "alpha": 85.04, "beta": 73.88, "gamma": 82.66}, "sites": [["C", "2i", 0.0464, 0.256, 0.0111], ["C", "2i", 0.0921, 0.3227, 0.0989], ["C", "2i", 0.1889, 0.1913, 0.9217], ["C", "2i", 0.2124, 0.7544, 0.3878], ["C", "2i", 0.221, 0.9231, 0.3366], ["C", "2i", 0.2269, 0.593, 0.7796], ["C", "2i", 0.233, 0.7264, 0.4969], ["C", "2i", 0.2498, 0.0584, 0.3925], ["C", "2i", 0.2627, 0.8645, 0.5505], ["C", "2i", 0.271, 0.0281, 0.4975], ["C", "2i", 0.2804, 0.3262, 0.0956], ["C", "2i", 0.3319, 0.5106, 0.6688], ["C", "2i", 0.3739, 0.1902, 0.9185], ["C", "2i", 0.4193, 0.2589, 0.0057], ["H", "2i", 0.023, 0.419, 0.246], ["H", "2i", 0.081, 0.746, 0.988], ["H", "2i", 0.192, 0.66, 0.349], ["H", "2i", 0.206, 0.944, 0.262], ["H", "2i", 0.256, 0.172, 0.357], ["H", "2i", 0.278, 0.845, 0.625], ["H", "2i", 0.292, 0.122, 0.536], ["H", "2i", 0.362, 0.384, 0.691], ["H", "2i", 0.442, 0.57, 0.644], ["H", "2i", 0.443, 0.386, 0.178], ["H", "2i", 0.453, 0.74, 0.996], ["H", "2i", 0.469, 0.142, 0.857], ["O", "2i", 0.3138, 0.3994, 0.1835], ["O", "2i", 0.3152, 0.6351, 0.8414], ["N", "2i", 0.04, 0.6107, 0.804], ["S", "2i", 0.2142, 0.5135, 0.5602], ["Cl", "2i", 0.1302, 0.1123, 0.8091]]}}, "measured": ["Measured at 295 K: a = 7.471 Å, b = 7.735 Å, c = 12.330 Å, α = 85.04°, β = 73.88° and γ = 82.66° (Tarimci et al., Acta Crystallographica C, 1998; COD 2007182). The relaxed volume is 6.5% smaller. In the measured cell, the relaxed fractional coordinates put the farthest atom 0.52 Å from its measured place."], "notes_on_the_results": {"notes": ["DFT reaches this structure both by itself and after a learned potential has taken the relaxation's first steps. No distortion of lower symmetry was looked for, except any that an order of spins or orbitals brings, so the crystal may be unstable against one.", "Its volume ends 7% smaller than in the measured structure from which it began. The calculation leaves out thermal and zero-point expansion.", "The strongest bonds, judged by their lengths, form separate C₁₄H₁₂O₂NSCl groups, and the shortest contact between those is H–O at 1.64 Å. Between atoms other than H it is O–O at 2.63 Å.", "No moments survive from a start with parallel spins.", "The band gap is indirect, from the zone-boundary point k = (0, 0, 0.5) to the zone-boundary point k = (0.5, 0.5, 0.5). The least direct gap lies at the zone-boundary point k = (0.5, 0.5, 0). Here k is in the reciprocal axes of the conventional cell."]}, "run_times": {"relaxation_and_ground_state": ["The learned potential PET-MAD, first guess at the structure, which DFT may not use (62 atoms): 54 s on 4 vCPUs (AMD EPYC).", "r²SCAN+rVV10 single point, 2 runs (62 atoms, 18 k-points, spin-polarised): 15 to 41 s each on 16 vCPUs.", "r²SCAN+rVV10 relaxation, 5 runs (62 atoms): from 15 s (12 k-points, 11 steps) to 56 s (18 k-points, 14 steps) on 16 vCPUs, summing to 2.3 min.", "r²SCAN+rVV10 single point with band energies, 3 runs (62 atoms, 18 k-points): from 11 s (bands at 15 k-points) to 31 s (bands at 96 k-points) on 16 vCPUs (AMD EPYC), summing to 66 s.", "Together these used 72 vCPU-minutes."]}}